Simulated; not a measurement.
{"formula": "CoPS3", "space_group": "C2/m", "property": "sound speeds, the Debye temperature, and rough estimates of the thermal conductivity", "method": {"name": "Christoffel's equation for sound, starting from the crystal as relaxed in revTPSS", "program": "VASP 6.6.1", "in_general": "The elastic constants, from strained cells in the ground state's own method, give the speeds and the Debye temperature. Cahill's model gives the conductivity of a glass, and Slack's formula a rough one for the crystal, with no scattering calculated and the anharmonicity guessed from Poisson's ratio. In our test on 51 measured crystals, with r²SCAN's elastic constants, Slack's was typically off by a factor of 2.6, either way. The ground state's own program gives the stresses. Our own scripts fit the elastic constants to them, and apply the published formulas.", "caveats": ["The ground state's runs didn't search the filling of the open d or f shell, so a state of lower energy, perhaps with a gap, may have been missed."]}, "caution": "Some of these results are doubtful; see the notes after them.", "structure": {"cell": {"a": 5.725, "b": 9.921, "c": 8.202, "beta": 104.84}, "sites": [["Co", "4g", 0, 0.1671, 0], ["P", "4i", 0.45, 0, 0.864], ["S", "4i", 0.2126, 0, 0.182], ["S", "8j", 0.2558, 0.1772, 0.8178]], "relaxed_in": "revTPSS", "starting_structure": "a calculated one from the Materials Project"}, "values": {"longitudinal_sound_speed_of_a_polycrystal_in_km/s": null, "shear_sound_speed_of_a_polycrystal_in_km/s": null, "Debye_mean_of_the_sound_speeds_in_km/s": null, "highest_sound_speed_in_any_direction_in_km/s": null, "lowest_sound_speed_in_any_direction_in_km/s": null, "acoustic_impedance_of_a_polycrystal_in_MRayl": null, "Debye_temperature_from_the_elastic_constants_in_K": null, "least_lattice_thermal_conductivity_at_300_K_by_Cahill's_model_in_W/(m_K)": null, "lattice_thermal_conductivity_at_300_K_by_Slack's_formula_in_W/(m_K)": null}, "notes_on_the_results": {"notes": ["Sound, from the elastic constants by VASP's revTPSS: there are no speeds to give.", "Elastic constants in GPa (atoms relaxed under strains of about 2%, x along a and y in the plane of a and b): C₁₁ = 124, C₁₂ = 35.8, C₁₃ = 0.4, C₂₂ = 124, C₂₃ = 0.5, C₃₃ = 1.0, C₄₄ = 0.0, C₅₅ = 0.2, C₆₆ = 45.3, C₁₅ = 0.1, C₂₅ = 0.0, C₃₅ = 0.1, C₄₆ = −0.1.", "No moduli are given, since the strain ε₄ costs too little to tell whether the crystal is mechanically stable.", "A strain moves atoms by up to 0.06 Å, so a constant may depend on the strain's size."]}, "run_times": {"this_calculation": ["The learned potential PET-OMat, finite-difference Hessian to precondition DFT's relaxation, 9 runs (20 atoms): 9 to 12 s each on 4 vCPUs, summing to 92 s.", "VASP, revTPSS relaxation in a fixed cell for the elastic constants, 9 runs (20 atoms, 360 k-points, spin-polarised): from 80 min (5 steps) to 11 h (9 steps) on 32 vCPUs, summing to 41 h.", "VASP, revTPSS single point for the elastic constants (20 atoms, 360 k-points, spin-polarised): 60 min on 32 vCPUs (AMD EPYC).", "Together these used 1337 vCPU-hours."]}}